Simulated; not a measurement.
{"formula": "Sr2TiO4", "space_group": "I4/mmm", "property": "relaxed structure and ground state", "method": {"name": "PBEsol", "program": "dft", "in_general": "The crystal is relaxed with density functional theory in a plane-wave PAW code, using PBEsol, a GGA functional, with spin. DFT starts from a learned potential's guess (PET-MAD or PET-OMat) where that lies near the starting structure, and from the starting structure too where the guess goes far. A few collinear magnetic orders are tried wherever a moment survives, and the relaxation keeps the starting symmetry unless such an order lowers it. All this is at 0 K, for perfectly ordered crystals, without zero-point energy, spin–orbit coupling, a Hubbard U or long-range dispersion forces."}, "structure": {"cell": {"a": 3.872, "c": 12.489}, "sites": [["Sr", "4e", 0, 0, 0.3549], ["Ti", "2a", 0, 0, 0], ["O", "4c", 0, 0.5, 0], ["O", "4e", 0, 0, 0.1586]], "relaxed_in": "PBEsol", "starting_structure": "a measured one from the Crystallography Open Database", "before_relaxation": {"space_group": "I4/mmm", "cell": {"a": 3.884, "c": 12.6}, "sites": [["Sr", "4e", 0, 0, 0.355], ["Ti", "2a", 0, 0, 0], ["O", "4c", 0, 0.5, 0], ["O", "4e", 0, 0, 0.152]]}}, "values": {"volume_Å3_per_atom": 13.37, "density_g_per_cm3": 5.09, "formation_energy_eV_per_atom": -3.155, "band_gap_eV": 2.01, "least_direct_gap_eV": 2.14, "magnetic_order": "none"}, "measured": ["Measured at an unlisted temperature: a = 3.884 Å and c = 12.600 Å (Miwa et al., Journal of the European Ceramic Society, 2007; COD 1517788). The relaxed volume is 1.5% smaller. In the measured cell, the relaxed fractional coordinates put every atom within 0.09 Å of its measured place."], "notes_on_the_results": {"notes": ["Relaxed Sr₂TiO₄: space group I4/mmm, 7 atoms in the primitive cell, 13.37 Å³ per atom, 5.09 g/cm³", "Neighbours: Sr has 9 O (1 at 2.45, 4 at 2.65 and 4 at 2.74 Å). Ti has 6 O (4 at 1.94 and 2 at 1.98 Å) [TiO₆ octahedron]. O1 has 2 Ti at 1.94 Å (180° apart) and 4 Sr at 2.65 Å. O2 has 1 Ti at 1.98 Å and 5 Sr (1 at 2.45 and 4 at 2.74 Å). The shortest Sr–Ti distance is 3.28 Å, Sr–Sr 3.62 Å and Ti–Ti 3.87 Å.", "Formation energy: −3.155 eV per atom, from fcc Sr (space group Fm-3m), ω-Ti (space group P6/mmm; PBEsol puts this form 14 meV per atom lower than hcp Ti) and O₂ molecules.", "Magnetism: no moments survive from a start with parallel spins.", "Band gap (PBEsol): 2.01 eV, indirect, from the zone-boundary point k = (0.5, 0.5, 0) to Γ. The least direct gap is 2.14 eV, at Γ. Here k is in the reciprocal axes of the conventional cell."]}, "run_times": {"this_calculation": ["PBEsol single point, 2 runs (7 atoms): 7 s (400 k-points) and 15 s (100 k-points, spin-polarised) on 4 vCPUs (Intel Xeon).", "PBEsol relaxation (7 atoms, 100 k-points, 6 steps): 6 s on 4 vCPUs (AMD EPYC).", "PBEsol single point with band energies, 2 runs (7 atoms, 100 k-points): 3 s (bands at 65 k-points) and 4 s (bands at 7 k-points) on 4 vCPUs (Intel Xeon).", "Together these used 2.3 vCPU-minutes."]}}